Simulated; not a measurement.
{"formula": "Ba2CaTe3", "space_group": "Fddd", "property": "refractive index and optical absorption", "method": {"name": "r²SCAN+rVV10 by independent particles, moved to HSE06's gap, without excitons, local fields, phonons or spin–orbit coupling", "program": "dft", "known_error": "In our tests on 54 crystals with direct gaps over 1.2 eV, it missed the refractive index measured below the gap by 3% on average, while Abbe numbers were about a quarter too high, and absorption near the edge was often only half the measured."}, "notes": ["If p, d or f levels of Te form a band edge, spin–orbit coupling mixes them, which can brighten a weak or forbidden transition, though not one that parity forbids.", "The onsets share the error of HSE06's gap. In our tests on 150 semiconductors to which it gave 1 to 4 eV, HSE06 missed the measured gap by 0.3 eV on average, and was up to about 1 eV too narrow in ionic ones.", "The remaining notes are on the crystal's structure and ground state.", "The gap in r²SCAN+rVV10 is typically 20 to 30% too narrow, by our tests.", "With spin–orbit coupling a gap in r²SCAN+rVV10 is usually too narrow, so it needn't be nearer the real one than the gap without."], "caution": "Some of these results are doubtful; see the notes after them.", "values": {"refractive_index_at_long_wavelengths": 2.38, "electronic_permittivity": 5.65, "refractive_index_at_589_nm": 2.59, "refractive_index_at_589_nm_by_polarisation": {"along a": 2.6, "along b": 2.59, "along c": 2.59}, "birefringence_at_long_wavelengths": 0.005, "birefringence_at_589_nm": 0.013, "abbe_number": null, "onset_of_direct_absorption_at_1_per_μm_eV": 2.73, "onset_above_band_gap_eV": 0.51, "onset_of_direct_absorption_at_10_per_μm_eV": 2.94, "direct_absorption_at_589_nm_per_μm": 0, "efficiency_of_an_ideal_solar_cell_0.5_μm_thick_by_direct_absorption_percent": 6.7}, "structure": {"origin_choice": 2, "cell": {"a": 9.608, "b": 13.616, "c": 28.826}, "sites": [["Ba", "16g", 0.125, 0.125, 0.0431], ["Ba", "16g", 0.125, 0.125, 0.3731], ["Ca", "16g", 0.125, 0.125, 0.5412], ["Te", "16e", 0.3948, 0.125, 0.125], ["Te", "32h", 0.1152, 0.3663, 0.7119]], "relaxed_in": "r²SCAN+rVV10", "starting_structure": "a calculated one from the Alexandria database"}, "ground_state": {"method": "r²SCAN+rVV10", "program": "dft", "energy_above_hull_meV_per_atom": 32, "magnetic_order": "none"}, "notes_on_the_results": {"notes": ["Every transition is moved up by 0.39 eV, which makes the least direct gap 2.22 eV, as in HSE06. That is also its band gap, to within 0.02 eV.", "The transition across r²SCAN+rVV10's least direct gap, at Γ, is forbidden or nearly so: its Kane energy 2|p|²/m is under 0.01 eV. The first transition at that point whose mean Kane energy is 1 eV or more lies 0.52 eV higher.", "Direct absorption that is under 1 per μm, but can still matter in a thick piece, begins at the least direct gap of 2.22 eV.", "The polarisations' onsets lie close together: their spread, from where one reaches 1 per μm to where all do, is 0.06 eV.", "Up to 9 eV, the mean ε₂, smoothed by 0.1 eV, has a peak of 9.0 at 5.7 eV.", "The mean index rises by 0.2421 from 656 to 486 nm, for an Abbe number of 6.6, which doesn't count, since the crystal absorbs at or near those wavelengths.", "Sunlight (AM1.5G) offers 10.4 mA/cm² above the band gap of 2.21 eV, of which a film 500 nm thick on a mirror, with no reflection at its front, absorbs 3.9. With only the radiative loss of a perfect absorber with that gap, a film's efficiency would be 6.7%.", "Spin–orbit coupling, which is left out, narrows the least direct gap by 0.29 eV, and may move the onsets by as much. The absorption at 589 nm could then be much stronger.", "The remaining notes are on the crystal's structure and ground state.", "Another structure of this formula, one from OQMD in space group P-3m1, lies 7 meV per atom below the crystal.", "The ground state's band edges weren't searched for again with spin–orbit coupling, so its gap with that may be too wide."]}, "run_times": {"this_property": ["HSE06 single point with band energies (24 atoms, 9 k-points, bands at 3 k-points): 39 s on 32 vCPUs (Intel Xeon).", "r²SCAN+rVV10 single point with independent-particle optics (24 atoms, 25 k-points, 373 bands, k·p interpolation between the k-points): 5.0 min on 16 vCPUs (Intel Xeon).", "r²SCAN+rVV10 single point with independent-particle optics (24 atoms, 25 k-points, 1 k-point for the optics, 111 empty bands): 47 s on 16 vCPUs (Intel Xeon).", "Together these used 1.9 vCPU-hours."]}}